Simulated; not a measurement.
{"formula": "MoN", "space_group": "P6_3mc", "property": "relaxed structure and ground state", "method": {"name": "vdW-DF-cx", "program": "VASP 6.6.1", "in_general": "The crystal is relaxed with density functional theory in VASP, a plane-wave PAW code, using vdW-DF-cx, a nonlocal van der Waals functional, with spin. DFT starts from a learned potential's guess (PET-MAD or PET-OMat) where that lies near the starting structure, and from the starting structure too where the guess goes far. A few collinear magnetic orders are tried wherever a moment survives, and the relaxation keeps the starting symmetry unless such an order lowers it. All this is at 0 K, for perfectly ordered crystals, without zero-point energy, spin–orbit coupling or a Hubbard U. VASP gives the energies, forces and stresses, and our own optimiser moves the atoms and the cell, with the stress corrected for the finite cutoff."}, "values": {"volume_Å3_per_atom": 9.9, "density_g_per_cm3": 9.22, "formation_energy_eV_per_atom": -0.632, "band_gap_eV": 0.0, "magnetic_order": "none"}, "structure": {"cell": {"a": 5.697, "c": 5.639}, "sites": [["Mo", "2a", 0, 0, 0], ["Mo", "6c", 0.4896, 0.5104, 0.0059], ["N", "2b", "1/3", "2/3", 0.7354], ["N", "6c", 0.1666, 0.8334, 0.2612]], "relaxed_in": "vdW-DF-cx", "starting_structure": "a measured one from the Crystallography Open Database", "before_relaxation": {"space_group": "P6_3mc", "cell": {"a": 5.737, "c": 5.619}, "sites": [["Mo", "2a", 0, 0, 0], ["Mo", "6c", 0.4885, 0.5115, 0], ["N", "2b", "1/3", "2/3", 0.73], ["N", "6c", 0.1676, 0.8324, 0.2575]]}}, "measured": ["Measured at an unlisted temperature: a = 5.737 Å and c = 5.619 Å (Bull et al., Journal of Solid State Chemistry 177, 1488, 2004; COD 1532798). The relaxed volume is 1.0% smaller. In the measured cell, the relaxed fractional coordinates put every atom within 0.03 Å of its measured place."], "notes_on_the_results": {"notes": ["Relaxed MoN: space group P6_3mc, 16 atoms in the primitive cell, 9.90 Å³ per atom, 9.22 g/cm³", "Neighbours: Mo1 has 6 N (3 at 2.13 and 3 at 2.21 Å) and 8 Mo (2 at 2.82 and 6 at 2.85 Å) [MoN₆ octahedron, angles 80 to 98°]. Mo2 has 6 N (2 at 2.15, 2 at 2.17 and 2 at 2.19 Å) and 8 Mo at 2.67 to 3.03 Å [MoN₆ octahedron, angles 81 to 103°]. N1 has 6 Mo at 2.17 Å. N2 has 6 Mo at 2.13 to 2.21 Å.", "Formation energy: −0.632 eV per atom, from bcc Mo (space group Im-3m) and N₂ molecules.", "Magnetism: no moments. No lower state came from starting with parallel spins.", "Band gap (vdW-DF-cx): none, so it is a metal. The density of states at the Fermi level, averaged over about 0.1 eV, is 0.38 per eV per atom."]}, "run_times": {"this_calculation": ["VASP, vdW-DF-cx single point, 3 runs (16 atoms, light settings): from 54 s (6×6×6 k-mesh) to 2.1 min (6×6×6 k-mesh, spin-polarised) on 32 vCPUs, summing to 4.1 min.", "The learned potential PET-OMat, finite-difference Hessian to precondition DFT's relaxation, 2 runs (16 atoms): 8 to 9 s each on 4 vCPUs (Intel Xeon).", "VASP, vdW-DF-cx relaxation, 2 runs (16 atoms): 3.9 min (7×7×7 k-mesh, 4 steps) and 5.0 min (162 k-points, 5 steps) on 32 vCPUs (AMD EPYC).", "VASP, vdW-DF-cx single point with band energies (16 atoms, 7×7×7 k-mesh, bands at 84 k-points): 2.8 min on 32 vCPUs (AMD EPYC).", "Together these used 8.4 vCPU-hours."]}}